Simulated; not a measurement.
{"material": "amorphous SiO₂/largely crystalline HfO₂ with an oxide layer of 50% Nd and 50% W", "family": "dipole layers between amorphous silica and largely crystalline hafnia", "design": {"dopant": "W", "codopant": "Nd", "share": 50}, "added_cations_1e14_per_cm2": {"Nd": 3.63, "W": 3.63}, "method": "Learned potentials made this structure. NEP89 quenched the two films, and PET-MAD relaxed them, and then, with every mass set to 25 u, melted the middle of the stack at 5000 K, held it at 3200 K for 4.5 ps, cooled it to 1400 K in 9 ps and then to 100 K, and relaxed it. r²SCAN in our DFT code at 500 eV (PAW, Γ point, dipole correction) then relaxed it for up to 12 steps, towards 0.12 eV/Å. Atoms tagged 0 stayed where the potentials put them, and those tagged 2 moved as one body. The undoped stacks' and crystalline oxides' values were calculated beforehand in our DFT code, with the same PAW files. A threshold shift is the vacuum step of a blank, which is the same stack with a layer of HfO₂, less this stack's. The learned potential is poor for open 4f shells, so it melted La in place of Nd, and only the DFT relaxation tells the two apart. There Nd is trivalent, with its 4f electrons held in the core, so their levels are left out of the gap.", "check_against_measurements": "This method missed its check: for six elements, differences between mean shifts were 0.32 V off, where 0.25 was allowed and predicting no change gives 0.44. That supports a large change's direction, and not its size. The other quantities are unchecked. No measured shift was compared for Nd. No measured shift was compared for W.", "limits": "There is no silicon channel, gate metal or fixed charge, and the layer was put at the interface by hand. The potentials have no explicit long-range electrostatics. PET-MAD's energies favour large dipoles more than r²SCAN's do, so it probably exaggerates differences between layers. The slab's free faces can set its gap. The melt's height is fixed by an assumed volume for each oxide, which the added thickness mostly repeats.", "note": "This is one small glass. Its step scatters from glass to glass by 0.6 to 1.2 V, depending on the layer, so only the mean of many is a prediction. A state's shares are as our DFT code divides it among the atoms, and another division would give other shares.", "caution": "Some of these results are doubtful; see the notes after them.", "zero_of_the_shifts": "The blank only adds HfO₂ to HfO₂, which should shift nothing, yet its vacuum step lies 0.26 ± 0.05 V from that of the stack with no layer, for an unknown cause. So the zero of these shifts is unsure by about that much, and those from the blank were mostly more negative than the measured ones.", "threshold_shift_of_all_cells_V": {"mean": -0.322, "standard_error": 0.081, "cells": 128, "mean_from_the_stack_with_no_layer": -0.058}, "r2SCAN": {"vacuum_step_hafnia_less_silica_eV": -1.516, "slab_gap_eV": 3.655, "highest_filled_state_shares": {"Si": 0.0, "O": 0.95, "Hf": 0.04, "W": 0.0, "Nd": 0.0}, "lowest_empty_state_shares": {"Si": 0.0, "O": 0.43, "Hf": 0.05, "W": 0.5, "Nd": 0.02}, "threshold_shift_V": -0.267, "largest_force_left_eV_per_angstrom": 0.093, "dopants": {"Nd": {"effective_coordination_number": 5.16, "oxygen_bond_angstrom": 2.36, "share_of_its_oxygens_on_Si": 0.33, "share_of_its_oxygens_on_Hf": 0.5}, "W": {"effective_coordination_number": 4.76, "oxygen_bond_angstrom": 1.85, "share_of_its_oxygens_on_Si": 0.1, "share_of_its_oxygens_on_Hf": 0.6}}, "Si_O_Si_bridges": 45, "oxygens_on_one_Si": 7, "O_O_bonds": 0}, "structure_from_the_learned_potentials": {"cell_angstrom": [10.5, 10.5, 30.0], "elements": "Si Si Si O O Si O Si O O O O O Si O Si O Si O O O Si O O Si O O O O O Si Si Si O Si Si O Si O O O O Si O Si O O O O O Si Si O O O Si Si O O O Si O O Si O O O O O O O O O O Hf O Hf Hf Hf O O Hf O O O O O O Hf Hf O Hf Hf O O Hf Hf O O Hf Hf Hf O O O Hf O Hf O Hf Hf O O O O O Hf O O Hf O O O O O O O O O O Hf O O O O O Hf O O Hf O O O Hf W Nd O Nd O O Nd O O O O O O W O O O O O O W O Nd W O O", "tags": "01111111100001010101110111110010001100111110011111000000000100001001011121112222112112211221212212122121211122121112112211112121121122212122222111111111111111111111111111", "positions_angstrom": [[6.223, 4.49, 6.507], [6.041, 4.345, 9.603], [8.404, 2.528, 10.277], [3.706, 2.385, 12.302], [7.374, 5.516, 14.387], [1.377, 5.454, 10.741], [1.104, 4.801, 9.28], [8.789, 8.378, 11.845], [0.088, 5.506, 11.69], [4.187, 0.811, 5.856], [7.568, 8.087, 5.958], [6.368, 3.982, 8.035], [7.666, 4.291, 5.759], [4.808, 7.915, 14.541], [9.73, 7.758, 7.439], [4.678, 1.138, 11.957], [4.166, 2.169, 8.051], [7.628, 0.718, 12.358], [9.373, 4.705, 7.694], [8.651, 1.932, 11.771], [4.32, 10.185, 12.546], [3.92, 8.785, 11.828], [4.89, 8.663, 6.312], [8.377, 10.252, 17.086], [7.762, 7.104, 14.44], [6.147, 5.905, 9.97], [7.652, 7.822, 10.809], [7.125, 0.186, 10.754], [3.679, 10.112, 8.15], [10.27, 10.38, 7.167], [7.5, 0.191, 9.197], [9.988, 9.17, 8.181], [6.169, 7.696, 6.767], [6.127, 0.39, 8.332], [6.283, 7.51, 9.976], [3.962, 3.932, 11.775], [9.416, 6.224, 5.41], [9.2, 7.764, 5.905], [9.703, 3.441, 10.075], [2.557, 4.684, 11.534], [3.97, 7.79, 13.13], [10.27, 8.495, 11.13], [1.234, 8.44, 10.343], [8.571, 9.499, 8.858], [10.389, 3.931, 8.706], [4.999, 8.23, 10.707], [8.325, 1.592, 8.988], [7.214, 3.608, 10.484], [1.809, 6.945, 10.295], [8.393, 9.758, 12.573], [9.216, 4.729, 6.063], [3.746, 9.859, 6.53], [6.428, 7.874, 8.391], [5.076, 3.48, 5.902], [2.205, 9.547, 5.99], [0.645, 10.102, 5.834], [0.906, 2.618, 6.164], [0.977, 9.071, 8.801], [0.717, 1.18, 5.362], [4.669, 3.847, 10.285], [3.995, 2.358, 6.43], [5.842, 6.102, 6.469], [2.51, 2.918, 6.038], [4.596, 0.791, 8.813], [4.491, 0.938, 10.367], [0.59, 2.769, 7.784], [10.373, 3.712, 5.488], [2.46, 9.142, 11.164], [10.183, 8.895, 5.139], [6.413, 7.996, 14.229], [6.139, 1.47, 12.565], [4.865, 4.6, 12.922], [9.708, 4.653, 23.039], [4.07, 8.497, 20.7], [3.134, 6.288, 17.06], [5.021, 2.799, 18.584], [0.96, 0.518, 23.332], [6.208, 8.426, 24.429], [2.704, 3.18, 24.431], [6.208, 9.9, 23.04], [8.742, 2.577, 18.821], [5.056, 4.65, 19.748], [6.208, 1.928, 22.846], [1.173, 0.819, 21.254], [4.479, 3.236, 21.179], [4.456, 1.883, 24.804], [0.958, 1.888, 24.804], [7.895, 0.879, 21.184], [5.954, 1.808, 20.768], [9.708, 3.182, 24.432], [2.71, 9.903, 23.046], [0.537, 4.864, 19.242], [6.205, 3.178, 24.431], [0.526, 3.319, 20.633], [0.958, 7.136, 24.805], [9.711, 8.431, 24.433], [2.504, 2.705, 20.883], [2.708, 1.93, 22.846], [6.552, 8.477, 18.865], [4.458, 0.516, 23.331], [4.456, 5.765, 23.325], [8.045, 9.852, 19.16], [6.211, 7.176, 22.842], [4.211, 6.415, 18.762], [7.954, 1.883, 24.803], [9.978, 7.654, 20.627], [9.866, 0.142, 19.496], [2.768, 10.097, 20.323], [7.959, 7.133, 24.798], [0.957, 5.77, 23.329], [6.032, 7.746, 20.654], [0.954, 4.33, 24.858], [8.082, 8.498, 20.911], [10.05, 4.162, 14.566], [8.564, 7.431, 15.796], [4.457, 4.324, 24.852], [9.761, 1.688, 20.61], [6.637, 0.938, 18.974], [9.714, 1.932, 22.848], [2.709, 8.429, 24.431], [1.401, 8.558, 20.461], [1.528, 10.464, 16.635], [4.35, 0.574, 21.226], [6.813, 3.476, 20.119], [7.956, 4.326, 24.854], [6.616, 6.019, 20.019], [9.71, 9.903, 23.045], [3.871, 4.392, 16.776], [9.877, 4.955, 17.422], [6.207, 4.65, 23.039], [2.775, 6.886, 20.392], [2.699, 1.494, 19.314], [4.46, 7.131, 24.798], [2.707, 7.18, 22.844], [9.719, 7.182, 22.845], [1.037, 6.036, 21.158], [7.957, 5.765, 23.327], [2.8, 4.31, 19.601], [2.705, 4.652, 23.043], [7.958, 0.515, 23.331], [4.46, 9.573, 24.856], [7.957, 9.575, 24.857], [0.96, 9.578, 24.861], [3.055, 2.724, 17.596], [7.054, 2.706, 18.152], [7.91, 6.406, 18.033], [3.494, 9.624, 18.435], [0.08, 8.486, 16.63], [9.378, 5.918, 19.888], [4.406, 5.952, 21.263], [8.914, 4.602, 12.676], [9.444, 8.228, 18.666], [9.844, 2.149, 16.145], [6.69, 4.447, 17.59], [8.748, 7.264, 13.086], [1.62, 6.501, 18.596], [7.973, 1.15, 14.057], [8.83, 0.813, 15.64], [1.465, 5.586, 15.981], [4.57, 6.601, 15.488], [2.454, 8.121, 16.462], [9.962, 10.118, 15.003], [1.933, 2.972, 15.727], [1.112, 3.361, 17.924], [0.514, 4.038, 16.091], [4.417, 9.28, 15.366], [5.469, 4.268, 15.033], [3.211, 9.94, 16.701], [3.884, 1.149, 16.567], [7.142, 2.093, 16.459]]}, "structure_after_r2SCAN": {"cell_angstrom": [10.5, 10.5, 30.0], "elements": "Si Si Si O O Si O Si O O O O O Si O Si O Si O O O Si O O Si O O O O O Si Si Si O Si Si O Si O O O O Si O Si O O O O O Si Si O O O Si Si O O O Si O O Si O O O O O O O O O O Hf O Hf Hf Hf O O Hf O O O O O O Hf Hf O Hf Hf O O Hf Hf O O Hf Hf Hf O O O Hf O Hf O Hf Hf O O O O O Hf O O Hf O O O O O O O O O O Hf O O O O O Hf O O Hf O O O Hf W Nd O Nd O O Nd O O O O O O W O O O O O O W O Nd W O O", "tags": "01111111100001010101110111110010001100111110011111000000000100001001011121112222112112211221212212122121211122121112112211112121121122212122222111111111111111111111111111", "positions_angstrom": [[6.223, 4.49, 6.507], [6.02, 4.341, 9.594], [8.391, 2.534, 10.221], [3.679, 2.352, 12.288], [7.464, 5.364, 14.215], [1.43, 5.458, 10.683], [1.121, 4.802, 9.228], [8.8, 8.302, 11.754], [0.139, 5.54, 11.607], [4.187, 0.811, 5.856], [7.568, 8.087, 5.958], [6.368, 3.982, 8.035], [7.666, 4.291, 5.759], [4.881, 7.756, 14.362], [9.73, 7.758, 7.439], [4.65, 1.102, 11.951], [4.166, 2.169, 8.051], [7.619, 0.661, 12.262], [9.373, 4.705, 7.694], [8.623, 1.907, 11.692], [4.282, 10.156, 12.553], [3.908, 8.778, 11.78], [4.89, 8.663, 6.312], [8.451, 10.079, 16.828], [7.814, 6.956, 14.277], [6.006, 5.902, 9.95], [7.656, 7.725, 10.742], [7.096, 0.17, 10.697], [3.679, 10.112, 8.15], [10.27, 10.38, 7.167], [7.503, 0.194, 9.16], [9.988, 9.17, 8.181], [6.169, 7.696, 6.767], [6.127, 0.39, 8.332], [6.251, 7.493, 9.957], [3.977, 3.881, 11.732], [9.416, 6.224, 5.41], [9.2, 7.764, 5.905], [9.712, 3.434, 10.072], [2.6, 4.669, 11.463], [3.964, 7.701, 13.008], [10.276, 8.433, 11.058], [1.252, 8.413, 10.31], [8.571, 9.499, 8.858], [10.389, 3.931, 8.706], [5.005, 8.286, 10.655], [8.309, 1.605, 8.933], [7.256, 3.675, 10.456], [1.884, 6.941, 10.226], [8.371, 9.679, 12.451], [9.216, 4.729, 6.063], [3.746, 9.859, 6.53], [6.428, 7.874, 8.391], [5.076, 3.48, 5.902], [2.205, 9.547, 5.99], [0.645, 10.102, 5.834], [0.906, 2.618, 6.164], [0.977, 9.071, 8.801], [0.717, 1.18, 5.362], [4.69, 3.73, 10.251], [3.995, 2.358, 6.43], [5.842, 6.102, 6.469], [2.51, 2.918, 6.038], [4.596, 0.791, 8.813], [4.458, 0.892, 10.364], [0.59, 2.769, 7.784], [10.373, 3.712, 5.488], [2.442, 9.143, 11.148], [10.183, 8.895, 5.139], [6.47, 7.828, 13.999], [6.128, 1.419, 12.522], [4.925, 4.546, 12.826], [9.743, 4.468, 22.696], [4.1, 8.329, 20.407], [3.128, 6.137, 16.754], [5.078, 2.619, 18.237], [0.994, 0.333, 22.99], [6.243, 8.241, 24.086], [2.739, 2.995, 24.089], [6.243, 9.715, 22.697], [8.802, 2.445, 18.539], [5.069, 4.487, 19.383], [6.243, 1.743, 22.504], [1.221, 0.639, 20.917], [4.52, 3.07, 20.833], [4.491, 1.698, 24.462], [0.993, 1.703, 24.462], [7.934, 0.692, 20.848], [5.984, 1.641, 20.436], [9.743, 2.997, 24.089], [2.744, 9.718, 22.703], [0.579, 4.681, 18.926], [6.24, 2.993, 24.088], [0.572, 3.137, 20.314], [0.993, 6.951, 24.462], [9.746, 8.246, 24.091], [2.554, 2.536, 20.554], [2.743, 1.745, 22.503], [6.612, 8.282, 18.533], [4.493, 0.331, 22.988], [4.491, 5.58, 22.982], [8.073, 9.667, 18.871], [6.246, 6.991, 22.5], [4.22, 6.284, 18.458], [7.989, 1.698, 24.46], [10.02, 7.477, 20.308], [9.902, -0.043, 19.178], [2.802, 9.922, 20.012], [7.994, 6.948, 24.455], [0.992, 5.584, 22.986], [6.048, 7.542, 20.304], [0.989, 4.145, 24.515], [8.104, 8.297, 20.599], [10.105, 3.945, 14.262], [8.592, 7.296, 15.638], [4.492, 4.139, 24.51], [9.804, 1.512, 20.273], [6.704, 0.784, 18.651], [9.749, 1.747, 22.505], [2.744, 8.244, 24.089], [1.44, 8.384, 20.138], [1.534, 10.29, 16.484], [4.386, 0.414, 20.891], [6.837, 3.305, 19.794], [7.991, 4.141, 24.511], [6.643, 5.827, 19.666], [9.745, 9.718, 22.702], [3.898, 4.244, 16.533], [9.92, 4.782, 17.11], [6.242, 4.465, 22.697], [2.81, 6.717, 20.078], [2.754, 1.331, 18.986], [4.494, 6.946, 24.455], [2.742, 6.995, 22.502], [9.754, 6.997, 22.503], [1.071, 5.858, 20.832], [7.992, 5.58, 22.984], [2.828, 4.167, 19.312], [2.74, 4.467, 22.7], [7.993, 0.33, 22.989], [4.495, 9.388, 24.514], [7.992, 9.39, 24.514], [0.995, 9.393, 24.519], [3.093, 2.534, 17.262], [7.115, 2.561, 17.86], [8.017, 6.214, 17.778], [3.572, 9.428, 18.155], [0.1, 8.377, 16.374], [9.41, 5.735, 19.591], [4.458, 5.788, 20.928], [8.95, 4.562, 12.481], [9.49, 8.042, 18.37], [9.944, 1.997, 15.93], [6.741, 4.307, 17.277], [8.813, 7.156, 12.96], [1.627, 6.338, 18.272], [8.02, 1.051, 13.904], [8.927, 0.664, 15.422], [1.515, 5.411, 15.643], [4.664, 6.426, 15.287], [2.438, 7.968, 16.106], [10.038, 9.969, 14.741], [1.986, 2.788, 15.411], [1.177, 3.202, 17.614], [0.569, 3.86, 15.781], [4.551, 9.087, 15.24], [5.569, 4.179, 14.903], [3.229, 9.764, 16.443], [3.901, 0.959, 16.237], [7.23, 1.945, 16.18]]}, "notes_on_the_results": {"known_limit": "Where our DFT code holds a lanthanide's 4f shell in the core, it uses pslibrary's PAW files with an added f projector. That projector was set by agreement with VASP, so a repeat in VASP isn't wholly independent. "}, "run_times": ["melt and quench of 2 cells with the learned potential PET-MAD, 64 runs (170 atoms): 2,180 to 5,684 s each on 4 vCPUs (AMD EPYC, Intel Xeon).", "r²SCAN relaxation in our DFT code, 128 runs (170 atoms): 143 to 1,262 s each on 16 vCPUs (AMD EPYC, Intel Xeon).", "HSE06 single point in our DFT code, 4 runs (170 atoms): 430 to 771 s each on 16 vCPUs (AMD EPYC, Intel Xeon)."]}